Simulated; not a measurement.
{"formula": "Sr2Sc2O5", "space_group": "C2/m", "property": "spin–orbit splittings at the band edges", "method": {"name": "r²SCAN with spin–orbit coupling", "program": "dft", "known_error": "In our tests on 11 semiconductors with no atom heavier than tellurium, r²SCAN's split-off energies were typically 5% under the measured ones (in Carrier and Wei, arXiv:cond-mat/0403409), while its gaps are usually too narrow, and its spin splittings have had only one test against measurement (Sakano et al., arXiv:1205.3005)."}, "notes": ["The bands, and so the gap, were made self-consistent with spin–orbit coupling, with no atom moved.", "The crystal has an inversion, which with time reversal keeps every level twofold, so no band's spins are split.", "Coordinates of k are in the reciprocal axes of the conventional cell.", "The remaining notes are on the crystal's structure and ground state.", "The gap in r²SCAN is typically 20 to 30% too narrow, by our tests."], "structure": {"cell": {"a": 11.486, "b": 4.15, "c": 6.101, "beta": 114.1}, "sites": [["Sr", "4i", 0.3861, 0, 0.6888], ["Sc", "4i", 0.1429, 0, 0.8654], ["O", "2a", 0, 0, 0], ["O", "4i", 0.1483, 0, 0.5502], ["O", "4i", 0.3387, 0, 0.0712]], "relaxed_in": "r²SCAN", "starting_structure": "a calculated one from the Alexandria database"}, "values": {"r²SCAN_gap_without_the_coupling_eV": 4.14, "r²SCAN_gap_with_the_coupling_eV": 4.14, "valence_top_at": "zone-boundary point k = (0, 0, 0.5)", "conduction_bottom_at": "near k = (1, 0.32, 0)", "valence_spin_splitting_meV": 0, "valence_spin_splitting_coefficient_α_eV_Å": 0, "conduction_spin_splitting_meV": 0, "conduction_spin_splitting_coefficient_α_eV_Å": 0}, "ground_state": {"method": "r²SCAN", "program": "dft", "energy_above_hull_meV_per_atom": 92, "magnetic_order": "none"}, "notes_on_the_results": {"notes": ["Without the coupling, neither edge is a threefold level that lies clear of the other bands, so no split-off energy is given."]}, "run_times": {"this_property": ["r²SCAN+SOC single point with band energies (9 atoms, 72 k-points, with a search for the band edges over many further k-points): 8 s on 16 vCPUs (AMD EPYC)."]}}